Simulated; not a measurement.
{"material": "amorphous Sn₀.₉Hf₀.₁O₁.₂₂N₀.₅₂ on GaN", "family": "amorphous insulators on GaN and silicon carbide", "design": {"channel": "GaN", "host": "Sn", "guest": "Hf", "share": 0.1, "nitrogen": 0.3}, "what": "one periodic stack of amorphous Sn₀.₉Hf₀.₁O₁.₂₂N₀.₅₂ and GaN(0001), with two interfaces", "formula": "Ga120Hf4Sn38H18N144O57", "method": "Quenched from the melt with the learned potential PET-MAD, and partly relaxed in r²SCAN with the channel's inner planes held. The barriers use this stack's line-up, HSE06 edges for the channel, and dielectric-dependent PBE0 edges for the vibrating glass. The channel is two mirrored halves, whose backs are capped with hydrogen and face each other across a gap.", "check_against_measurements": {"summary": "Barriers for holes were compared with 18 photoemission values from three groups, mostly of simple oxides on GaN. A change of insulator within one group's values was 0.63 eV off, against 1.03 eV for predicting no change, but among the metal oxides alone it was hardly better than predicting no change. Barriers for electrons failed the same check (1.6 eV off, no better than no change), and oxynitrides, the interface's own dipole and the other properties are unchecked.", "properties": {"barrier for holes": {"bar": "missed, with an error in a change of 0.63 eV, where 0.5 was allowed and predicting no change gives 1.03", "least_change_taken_as_resolved": "0.65 eV"}}, "failed": {"barrier for electrons": "an error in a change of 1.63 eV, against a bar of 0.50 and 1.60 for predicting no change"}}, "caveats": ["The hybrid's gaps of these glasses can miss those of real films by about 2 eV either way. Silica's is 9.9 eV against a measured 8.9 (Afanas'ev and Stesmans, 2000), and MgO's barriers on GaN are 2.3 eV for holes and 0.1 for electrons, against a measured 1.2 and 2.8 (Supardan and colleagues, 2019)."], "caution": "Some of these results are doubtful; see the notes after them.", "quench_ps": 13.8, "barriers_ev": {"electrons": -0.43, "holes": -0.222}, "r2scan_gap_at_one_k_point_ev": 0.459, "largest_force_left_ev_angstrom": 1.068, "structure_from_learned_potential": {"lattice_angstrom": [[9.567, 5.524, 0.0], [-9.567, 5.524, 0.0], [0.0, 0.0, 47.277]], "sites_fractional": [["Ga", 0.9955, 0.4988, 0.5929], ["Ga", 0.1643, 0.8337, 0.5859], ["Ga", 0.9994, 0.0031, 0.5925], ["Ga", 0.1623, 0.333, 0.5952], ["Ga", 0.3333, 0.6674, 0.5934], ["Ga", 0.3267, 0.1674, 0.5922], ["Ga", 0.4954, 0.502, 0.5902], ["Ga", 0.6649, 0.8322, 0.5908], ["Ga", 0.4984, 0.002, 0.5955], ["Ga", 0.6629, 0.3375, 0.5934], ["Ga", 0.8307, 0.6702, 0.5933], ["Ga", 0.8314, 0.164, 0.5928], ["N", 0.1649, 0.6658, 0.5804], ["N", 0.3327, 0.0015, 0.5804], ["N", 0.1627, 0.1689, 0.5793], ["N", 0.3267, 0.4996, 0.5794], ["N", 0.4978, 0.8363, 0.5807], ["N", 0.4964, 0.333, 0.5798], ["N", 0.6652, 0.6664, 0.5786], ["N", 0.8316, 0.9992, 0.5794], ["N", 0.6646, 0.1694, 0.5813], ["N", 0.8307, 0.5021, 0.5804], ["N", 0.9981, 0.8355, 0.5795], ["N", 0.9955, 0.333, 0.5803], ["Ga", 0.1667, 0.6647, 0.5376], ["Ga", 0.3355, 0.002, 0.5377], ["Ga", 0.1661, 0.1676, 0.5382], ["Ga", 0.3316, 0.4992, 0.5382], ["Ga", 0.4995, 0.8339, 0.5385], ["Ga", 0.5001, 0.3333, 0.538], ["Ga", 0.6668, 0.6666, 0.5375], ["Ga", 0.8334, 0.0003, 0.5379], ["Ga", 0.6667, 0.1671, 0.5389], ["Ga", 0.8329, 0.5, 0.5385], ["Ga", 0.998, 0.8337, 0.5374], ["Ga", 0.9999, 0.3329, 0.5386], ["N", 0.0, 0.5, 0.525], ["N", 0.1667, 0.8333, 0.525], ["N", 0.0, 0.0, 0.525], ["N", 0.1667, 0.3333, 0.525], ["N", 0.3333, 0.6667, 0.525], ["N", 0.3333, 0.1667, 0.525], ["N", 0.5, 0.5, 0.525], ["N", 0.6667, 0.8333, 0.525], ["N", 0.5, 0.0, 0.525], ["N", 0.6667, 0.3333, 0.525], ["N", 0.8333, 0.6667, 0.525], ["N", 0.8333, 0.1667, 0.525], ["Ga", 0.0, 0.5, 0.4836], ["Ga", 0.1667, 0.8333, 0.4836], ["Ga", 0.0, 0.0, 0.4836], ["Ga", 0.1667, 0.3333, 0.4836], ["Ga", 0.3333, 0.6667, 0.4836], ["Ga", 0.3333, 0.1667, 0.4836], ["Ga", 0.5, 0.5, 0.4836], ["Ga", 0.6667, 0.8333, 0.4836], ["Ga", 0.5, 0.0, 0.4836], ["Ga", 0.6667, 0.3333, 0.4836], ["Ga", 0.8333, 0.6667, 0.4836], ["Ga", 0.8333, 0.1667, 0.4836], ["N", 0.1667, 0.6667, 0.4701], ["N", 0.3333, 1.0, 0.4701], ["N", 0.1667, 0.1667, 0.4701], ["N", 0.3333, 0.5, 0.4701], ["N", 0.5, 0.8333, 0.4701], ["N", 0.5, 0.3333, 0.4701], ["N", 0.6667, 0.6667, 0.4701], ["N", 0.8333, 1.0, 0.4701], ["N", 0.6667, 0.1667, 0.4701], ["N", 0.8333, 0.5, 0.4701], ["N", 0.0, 0.8333, 0.4701], ["N", 1.0, 0.3333, 0.4701], ["Ga", 0.1667, 0.6667, 0.4287], ["Ga", 0.3333, 1.0, 0.4287], ["Ga", 0.1667, 0.1667, 0.4287], ["Ga", 0.3333, 0.5, 0.4287], ["Ga", 0.5, 0.8333, 0.4287], ["Ga", 0.5, 0.3333, 0.4287], ["Ga", 0.6667, 0.6667, 0.4287], ["Ga", 0.8333, 1.0, 0.4287], ["Ga", 0.6667, 0.1667, 0.4287], ["Ga", 0.8333, 0.5, 0.4287], ["Ga", 0.0, 0.8333, 0.4287], ["Ga", 1.0, 0.3333, 0.4287], ["N", 0.0, 0.5, 0.4151], ["N", 0.1667, 0.8333, 0.4151], ["N", 0.0, 0.0, 0.4151], ["N", 0.1667, 0.3333, 0.4151], ["N", 0.3333, 0.6667, 0.4151], ["N", 0.3333, 0.1667, 0.4151], ["N", 0.5, 0.5, 0.4151], ["N", 0.6667, 0.8333, 0.4151], ["N", 0.5, 0.0, 0.4151], ["N", 0.6667, 0.3333, 0.4151], ["N", 0.8333, 0.6667, 0.4151], ["N", 0.8333, 0.1667, 0.4151], ["Ga", 0.0, 0.5, 0.3737], ["Ga", 0.1667, 0.8333, 0.3737], ["Ga", 0.0, 0.0, 0.3737], ["Ga", 0.1667, 0.3333, 0.3737], ["Ga", 0.3333, 0.6667, 0.3737], ["Ga", 0.3333, 0.1667, 0.3737], ["Ga", 0.5, 0.5, 0.3737], ["Ga", 0.6667, 0.8333, 0.3737], ["Ga", 0.5, 0.0, 0.3737], ["Ga", 0.6667, 0.3333, 0.3737], ["Ga", 0.8333, 0.6667, 0.3737], ["Ga", 0.8333, 0.1667, 0.3737], ["N", 0.1667, 0.6667, 0.3602], ["N", 0.3333, 1.0, 0.3602], ["N", 0.1667, 0.1667, 0.3602], ["N", 0.3333, 0.5, 0.3602], ["N", 0.5, 0.8333, 0.3602], ["N", 0.5, 0.3333, 0.3602], ["N", 0.6667, 0.6667, 0.3602], ["N", 0.8333, 1.0, 0.3602], ["N", 0.6667, 0.1667, 0.3602], ["N", 0.8333, 0.5, 0.3602], ["N", 0.0, 0.8333, 0.3602], ["N", 1.0, 0.3333, 0.3602], ["H", 0.3333, 1.0, 0.3386], ["H", 0.1667, 0.1667, 0.3386], ["H", 0.3333, 0.5, 0.3386], ["H", 0.5, 0.8333, 0.3386], ["H", 0.6667, 0.6667, 0.3386], ["H", 0.6667, 0.1667, 0.3386], ["H", 0.8333, 0.5, 0.3386], ["H", 0.0, 0.8333, 0.3386], ["H", 1.0, 0.3333, 0.3386], ["Ga", 0.0031, 0.4979, 0.9985], ["Ga", 0.171, 0.8288, 0.0019], ["Ga", 0.0037, 0.9984, 0.0011], ["Ga", 0.1702, 0.3299, 0.9993], ["Ga", 0.336, 0.6624, 0.9984], ["Ga", 0.3402, 0.1675, 0.0003], ["Ga", 0.5041, 0.4999, 0.998], ["Ga", 0.6693, 0.8301, 0.0017], ["Ga", 0.5012, 0.9989, 0.0004], ["Ga", 0.6713, 0.3339, 0.0005], ["Ga", 0.8359, 0.6666, 0.0011], ["Ga", 0.8401, 0.1665, 0.0009], ["N", 0.17, 0.6617, 0.0136], ["N", 0.3369, 0.9985, 0.0146], ["N", 0.1706, 0.1661, 0.0138], ["N", 0.3355, 0.4971, 0.0128], ["N", 0.5001, 0.8305, 0.0135], ["N", 0.5053, 0.3353, 0.0138], ["N", 0.6676, 0.6642, 0.0143], ["N", 0.8368, 0.9978, 0.0142], ["N", 0.6705, 0.1652, 0.013], ["N", 0.8384, 0.4987, 0.0139], ["N", 0.0055, 0.8338, 0.0142], ["N", 0.0047, 0.3329, 0.0135], ["Ga", 0.1671, 0.6653, 0.0546], ["Ga", 0.334, 0.0002, 0.0552], ["Ga", 0.1675, 0.1672, 0.0548], ["Ga", 0.3339, 0.4998, 0.0541], ["Ga", 0.4992, 0.8325, 0.0546], ["Ga", 0.5007, 0.3342, 0.0546], ["Ga", 0.6662, 0.6656, 0.055], ["Ga", 0.8339, 0.9996, 0.0552], ["Ga", 0.667, 0.1665, 0.0546], ["Ga", 0.8345, 0.4997, 0.0547], ["Ga", 0.0007, 0.8335, 0.0551], ["Ga", 0.0012, 0.334, 0.0546], ["N", 0.0, 0.5, 0.0685], ["N", 0.1667, 0.8333, 0.0685], ["N", 0.0, 0.0, 0.0685], ["N", 0.1667, 0.3333, 0.0685], ["N", 0.3333, 0.6667, 0.0685], ["N", 0.3333, 0.1667, 0.0685], ["N", 0.5, 0.5, 0.0685], ["N", 0.6667, 0.8333, 0.0685], ["N", 0.5, 0.0, 0.0685], ["N", 0.6667, 0.3333, 0.0685], ["N", 0.8333, 0.6667, 0.0685], ["N", 0.8333, 0.1667, 0.0685], ["Ga", 0.0, 0.5, 0.1099], ["Ga", 0.1667, 0.8333, 0.1099], ["Ga", 0.0, 0.0, 0.1099], ["Ga", 0.1667, 0.3333, 0.1099], ["Ga", 0.3333, 0.6667, 0.1099], ["Ga", 0.3333, 0.1667, 0.1099], ["Ga", 0.5, 0.5, 0.1099], ["Ga", 0.6667, 0.8333, 0.1099], ["Ga", 0.5, 0.0, 0.1099], ["Ga", 0.6667, 0.3333, 0.1099], ["Ga", 0.8333, 0.6667, 0.1099], ["Ga", 0.8333, 0.1667, 0.1099], ["N", 0.1667, 0.6667, 0.1234], ["N", 0.3333, 1.0, 0.1234], ["N", 0.1667, 0.1667, 0.1234], ["N", 0.3333, 0.5, 0.1234], ["N", 0.5, 0.8333, 0.1234], ["N", 0.5, 0.3333, 0.1234], ["N", 0.6667, 0.6667, 0.1234], ["N", 0.8333, 1.0, 0.1234], ["N", 0.6667, 0.1667, 0.1234], ["N", 0.8333, 0.5, 0.1234], ["N", 0.0, 0.8333, 0.1234], ["N", 1.0, 0.3333, 0.1234], ["Ga", 0.1667, 0.6667, 0.1648], ["Ga", 0.3333, 1.0, 0.1648], ["Ga", 0.1667, 0.1667, 0.1648], ["Ga", 0.3333, 0.5, 0.1648], ["Ga", 0.5, 0.8333, 0.1648], ["Ga", 0.5, 0.3333, 0.1648], ["Ga", 0.6667, 0.6667, 0.1648], ["Ga", 0.8333, 1.0, 0.1648], ["Ga", 0.6667, 0.1667, 0.1648], ["Ga", 0.8333, 0.5, 0.1648], ["Ga", 0.0, 0.8333, 0.1648], ["Ga", 1.0, 0.3333, 0.1648], ["N", 0.0, 0.5, 0.1783], ["N", 0.1667, 0.8333, 0.1783], ["N", 0.0, 0.0, 0.1783], ["N", 0.1667, 0.3333, 0.1783], ["N", 0.3333, 0.6667, 0.1783], ["N", 0.3333, 0.1667, 0.1783], ["N", 0.5, 0.5, 0.1783], ["N", 0.6667, 0.8333, 0.1783], ["N", 0.5, 0.0, 0.1783], ["N", 0.6667, 0.3333, 0.1783], ["N", 0.8333, 0.6667, 0.1783], ["N", 0.8333, 0.1667, 0.1783], ["Ga", 0.0, 0.5, 0.2197], ["Ga", 0.1667, 0.8333, 0.2197], ["Ga", 0.0, 0.0, 0.2197], ["Ga", 0.1667, 0.3333, 0.2197], ["Ga", 0.3333, 0.6667, 0.2197], ["Ga", 0.3333, 0.1667, 0.2197], ["Ga", 0.5, 0.5, 0.2197], ["Ga", 0.6667, 0.8333, 0.2197], ["Ga", 0.5, 0.0, 0.2197], ["Ga", 0.6667, 0.3333, 0.2197], ["Ga", 0.8333, 0.6667, 0.2197], ["Ga", 0.8333, 0.1667, 0.2197], ["N", 0.1667, 0.6667, 0.2333], ["N", 0.3333, 1.0, 0.2333], ["N", 0.1667, 0.1667, 0.2333], ["N", 0.3333, 0.5, 0.2333], ["N", 0.5, 0.8333, 0.2333], ["N", 0.5, 0.3333, 0.2333], ["N", 0.6667, 0.6667, 0.2333], ["N", 0.8333, 1.0, 0.2333], ["N", 0.6667, 0.1667, 0.2333], ["N", 0.8333, 0.5, 0.2333], ["N", 0.0, 0.8333, 0.2333], ["N", 1.0, 0.3333, 0.2333], ["H", 0.3333, 1.0, 0.2549], ["H", 0.1667, 0.1667, 0.2549], ["H", 0.3333, 0.5, 0.2549], ["H", 0.5, 0.8333, 0.2549], ["H", 0.6667, 0.6667, 0.2549], ["H", 0.6667, 0.1667, 0.2549], ["H", 0.8333, 0.5, 0.2549], ["H", 0.0, 0.8333, 0.2549], ["H", 1.0, 0.3333, 0.2549], ["N", 0.5331, 0.8464, 0.9135], ["Sn", 0.5145, 0.8463, 0.8076], ["Sn", 0.3382, 0.5211, 0.767], ["Sn", 0.1436, 0.154, 0.7792], ["O", 0.0258, 0.0084, 0.9614], ["O", 0.9282, 0.4478, 0.8841], ["O", 0.9427, 0.6592, 0.8539], ["O", 0.1295, 0.0765, 0.9102], ["Sn", 0.3951, 0.4396, 0.7079], ["Sn", 0.4354, 0.4075, 0.8765], ["O", 0.1004, 0.8578, 0.7996], ["O", 0.4782, 0.65, 0.7939], ["O", 0.7666, 0.2399, 0.6857], ["O", 0.7753, 0.0427, 0.8515], ["O", 0.702, 0.4803, 0.914], ["Sn", 0.3381, 0.6131, 0.8648], ["N", 0.9993, 0.4908, 0.9582], ["O", 0.0762, 0.5033, 0.69], ["Sn", 0.508, 0.3329, 0.9406], ["O", 0.1754, 0.5424, 0.7688], ["Sn", 0.2894, 0.0761, 0.8828], ["N", 0.4305, 0.2613, 0.9004], ["Sn", 0.4682, 0.2999, 0.7641], ["O", 0.5578, 0.442, 0.731], ["O", 0.8467, 0.6762, 0.9635], ["O", 0.315, 0.18, 0.6312], ["Sn", 0.475, 0.3445, 0.652], ["O", 0.7987, 0.713, 0.8081], ["O", 0.6847, 0.7265, 0.9061], ["O", 0.7986, 0.1221, 0.6328], ["O", 0.5823, 0.558, 0.6821], ["O", 0.3355, 0.6628, 0.6332], ["O", 0.9837, 0.5407, 0.799], ["Sn", 0.5087, 0.669, 0.6555], ["O", 0.848, 0.4182, 0.7521], ["Sn", 0.7917, 0.6455, 0.8867], ["N", 0.3719, 0.9182, 0.7093], ["Sn", 0.1642, 0.4969, 0.6548], ["Sn", 0.5777, 0.8306, 0.7251], ["O", 0.1515, 0.3207, 0.9594], ["Sn", 0.0161, 0.1494, 0.9336], ["O", 0.3098, 0.1334, 0.7892], ["Sn", 0.8955, 0.4009, 0.7097], ["N", 0.7075, 0.0419, 0.7305], ["O", 0.7592, 0.3896, 0.8261], ["O", 0.1958, 0.8358, 0.9628], ["Hf", 0.8845, 0.1126, 0.817], ["N", 0.8486, 0.5496, 0.695], ["Hf", 0.3021, 0.9813, 0.8166], ["N", 0.2977, 0.3285, 0.7534], ["N", 0.5316, 0.7619, 0.8475], ["O", 0.3893, 0.5351, 0.9005], ["Hf", 0.5664, 0.5764, 0.8228], ["O", 0.4918, 0.867, 0.7628], ["O", 0.667, 0.831, 0.9626], ["Sn", 0.5264, 0.665, 0.9357], ["Hf", 0.1228, 0.7376, 0.8836], ["Sn", 0.6883, 0.8807, 0.8794], ["N", 0.1722, 0.9176, 0.8549], ["Sn", 0.985, 0.3712, 0.7719], ["O", 0.4946, 0.0178, 0.6348], ["Sn", 0.8554, 0.5308, 0.9421], ["O", 0.0639, 0.3227, 0.9087], ["O", 0.5405, 0.1856, 0.7493], ["N", 0.7323, 0.7865, 0.7314], ["O", 0.9985, 0.5109, 0.6332], ["N", 0.6605, 0.3496, 0.6369], ["Sn", 0.6637, 0.1709, 0.651], ["Sn", 0.355, 0.8291, 0.9348], ["Sn", 0.1468, 0.1739, 0.6575], ["N", 0.3292, 0.2626, 0.6842], ["O", 0.8111, 0.2061, 0.7884], ["Sn", 0.7337, 0.6132, 0.717], ["O", 0.9667, 0.6977, 0.9101], ["Sn", 0.6196, 0.1979, 0.8398], ["O", 0.1701, 0.6248, 0.852], ["O", 0.513, 0.9908, 0.9605], ["N", 0.987, 0.0169, 0.7552], ["Sn", 0.8167, 0.9678, 0.655], ["O", 0.4247, 0.6161, 0.7307], ["N", 0.5817, 0.4425, 0.794], ["O", 0.022, 0.0414, 0.8173], ["O", 0.6326, 0.5294, 0.8596], ["O", 0.0742, 0.2792, 0.7947], ["N", 0.3555, 0.1618, 0.9613], ["Sn", 0.6284, 0.0862, 0.7655], ["O", 0.6113, 0.843, 0.681], ["Sn", 0.8746, 0.2412, 0.8839], ["N", 0.267, 0.9191, 0.9096], ["Sn", 0.79, 0.5132, 0.7867], ["O", 0.6803, 0.3483, 0.961], ["Sn", 0.8265, 0.8308, 0.7703], ["O", 0.995, 0.0089, 0.6319], ["N", 0.504, 0.4985, 0.9581], ["Sn", 0.9787, 0.8476, 0.8334], ["O", 0.7328, 0.924, 0.7963], ["O", 0.8502, 0.1454, 0.9619], ["N", 0.9673, 0.0672, 0.6847], ["O", 0.6705, 0.8141, 0.6304], ["O", 0.306, 0.804, 0.8059], ["Sn", 0.1907, 0.9963, 0.9431], ["Sn", 0.8461, 0.5355, 0.6526], ["O", 0.9851, 0.2968, 0.7321], ["Sn", 0.9053, 0.0851, 0.7239], ["N", 0.3653, 0.461, 0.8422], ["Sn", 0.1568, 0.4882, 0.9368], ["N", 0.8299, 0.0602, 0.9079], ["O", 0.4184, 0.1473, 0.8461], ["O", 0.8533, 0.6623, 0.7564], ["O", 0.8455, 0.6853, 0.6321], ["N", 0.1392, 0.3258, 0.6348], ["O", 0.2251, 0.6514, 0.9054], ["N", 0.338, 0.6544, 0.9571], ["N", 0.3162, 0.9697, 0.7173], ["O", 0.8436, 0.8295, 0.8643], ["Sn", 0.156, 0.7368, 0.7706], ["O", 0.6712, 0.1869, 0.8785], ["Sn", 0.9607, 0.4847, 0.8421], ["Sn", 0.6822, 0.9977, 0.9408], ["O", 0.4924, 0.5077, 0.6298], ["O", 0.3376, 0.5422, 0.679], ["O", 0.9532, 0.2955, 0.843], ["N", 0.5367, 0.0499, 0.8082]]}, "structure_after_r2scan": {"lattice_angstrom": [[9.567, 5.524, 0.0], [-9.567, 5.524, 0.0], [0.0, 0.0, 47.277]], "sites_fractional": [["Ga", 0.9987, 0.5034, 0.5919], ["Ga", 0.1644, 0.8322, 0.587], ["Ga", 0.9982, 0.0026, 0.5937], ["Ga", 0.1612, 0.3336, 0.5953], ["Ga", 0.3359, 0.6684, 0.5928], ["Ga", 0.3257, 0.1666, 0.5947], ["Ga", 0.4958, 0.4958, 0.5944], ["Ga", 0.6646, 0.8302, 0.5918], ["Ga", 0.5003, 0.006, 0.5952], ["Ga", 0.676, 0.342, 0.5935], ["Ga", 0.8324, 0.6691, 0.5948], ["Ga", 0.8294, 0.1629, 0.5937], ["N", 0.1705, 0.6688, 0.5786], ["N", 0.3312, 0.0018, 0.5806], ["N", 0.1627, 0.1688, 0.5798], ["N", 0.3305, 0.4986, 0.58], ["N", 0.5002, 0.8383, 0.5805], ["N", 0.4991, 0.3303, 0.5814], ["N", 0.6636, 0.6624, 0.5799], ["N", 0.8309, 0.9981, 0.5795], ["N", 0.6662, 0.1685, 0.5798], ["N", 0.8373, 0.5092, 0.5785], ["N", 0.9991, 0.8365, 0.5799], ["N", 0.9939, 0.333, 0.5801], ["Ga", 0.1674, 0.6656, 0.5374], ["Ga", 0.3352, 0.0024, 0.5384], ["Ga", 0.1663, 0.1675, 0.5389], ["Ga", 0.3329, 0.4989, 0.5389], ["Ga", 0.5002, 0.8346, 0.5389], ["Ga", 0.5001, 0.3332, 0.5395], ["Ga", 0.6661, 0.6651, 0.5388], ["Ga", 0.8332, 0.0003, 0.5384], ["Ga", 0.667, 0.1672, 0.5389], ["Ga", 0.8336, 0.5013, 0.5382], ["Ga", 0.9979, 0.8336, 0.5381], ["Ga", 0.9992, 0.3327, 0.5389], ["N", 0.0, 0.5, 0.525], ["N", 0.1667, 0.8333, 0.525], ["N", 0.0, 0.0, 0.525], ["N", 0.1667, 0.3333, 0.525], ["N", 0.3333, 0.6667, 0.525], ["N", 0.3333, 0.1667, 0.525], ["N", 0.5, 0.5, 0.525], ["N", 0.6667, 0.8333, 0.525], ["N", 0.5, 0.0, 0.525], ["N", 0.6667, 0.3333, 0.525], ["N", 0.8333, 0.6667, 0.525], ["N", 0.8333, 0.1667, 0.525], ["Ga", 0.0, 0.5, 0.4836], ["Ga", 0.1667, 0.8333, 0.4836], ["Ga", 0.0, 0.0, 0.4836], ["Ga", 0.1667, 0.3333, 0.4836], ["Ga", 0.3333, 0.6667, 0.4836], ["Ga", 0.3333, 0.1667, 0.4836], ["Ga", 0.5, 0.5, 0.4836], ["Ga", 0.6667, 0.8333, 0.4836], ["Ga", 0.5, 0.0, 0.4836], ["Ga", 0.6667, 0.3333, 0.4836], ["Ga", 0.8333, 0.6667, 0.4836], ["Ga", 0.8333, 0.1667, 0.4836], ["N", 0.1667, 0.6667, 0.4701], ["N", 0.3333, 1.0, 0.4701], ["N", 0.1667, 0.1667, 0.4701], ["N", 0.3333, 0.5, 0.4701], ["N", 0.5, 0.8333, 0.4701], ["N", 0.5, 0.3333, 0.4701], ["N", 0.6667, 0.6667, 0.4701], ["N", 0.8333, 1.0, 0.4701], ["N", 0.6667, 0.1667, 0.4701], ["N", 0.8333, 0.5, 0.4701], ["N", 0.0, 0.8333, 0.4701], ["N", 1.0, 0.3333, 0.4701], ["Ga", 0.1667, 0.6667, 0.4287], ["Ga", 0.3333, 1.0, 0.4287], ["Ga", 0.1667, 0.1667, 0.4287], ["Ga", 0.3333, 0.5, 0.4287], ["Ga", 0.5, 0.8333, 0.4287], ["Ga", 0.5, 0.3333, 0.4287], ["Ga", 0.6667, 0.6667, 0.4287], ["Ga", 0.8333, 1.0, 0.4287], ["Ga", 0.6667, 0.1667, 0.4287], ["Ga", 0.8333, 0.5, 0.4287], ["Ga", 0.0, 0.8333, 0.4287], ["Ga", 1.0, 0.3333, 0.4287], ["N", 0.0, 0.5, 0.4151], ["N", 0.1667, 0.8333, 0.4151], ["N", 0.0, 0.0, 0.4151], ["N", 0.1667, 0.3333, 0.4151], ["N", 0.3333, 0.6667, 0.4151], ["N", 0.3333, 0.1667, 0.4151], ["N", 0.5, 0.5, 0.4151], ["N", 0.6667, 0.8333, 0.4151], ["N", 0.5, 0.0, 0.4151], ["N", 0.6667, 0.3333, 0.4151], ["N", 0.8333, 0.6667, 0.4151], ["N", 0.8333, 0.1667, 0.4151], ["Ga", 0.0, 0.5, 0.3737], ["Ga", 0.1667, 0.8333, 0.3737], ["Ga", 0.0, 0.0, 0.3737], ["Ga", 0.1667, 0.3333, 0.3737], ["Ga", 0.3333, 0.6667, 0.3737], ["Ga", 0.3333, 0.1667, 0.3737], ["Ga", 0.5, 0.5, 0.3737], ["Ga", 0.6667, 0.8333, 0.3737], ["Ga", 0.5, 0.0, 0.3737], ["Ga", 0.6667, 0.3333, 0.3737], ["Ga", 0.8333, 0.6667, 0.3737], ["Ga", 0.8333, 0.1667, 0.3737], ["N", 0.1667, 0.6667, 0.3602], ["N", 0.3333, 1.0, 0.3602], ["N", 0.1667, 0.1667, 0.3602], ["N", 0.3333, 0.5, 0.3602], ["N", 0.5, 0.8333, 0.3602], ["N", 0.5, 0.3333, 0.3602], ["N", 0.6667, 0.6667, 0.3602], ["N", 0.8333, 1.0, 0.3602], ["N", 0.6667, 0.1667, 0.3602], ["N", 0.8333, 0.5, 0.3602], ["N", 0.0, 0.8333, 0.3602], ["N", 1.0, 0.3333, 0.3602], ["H", 0.3333, 1.0, 0.3386], ["H", 0.1667, 0.1667, 0.3386], ["H", 0.3333, 0.5, 0.3386], ["H", 0.5, 0.8333, 0.3386], ["H", 0.6667, 0.6667, 0.3386], ["H", 0.6667, 0.1667, 0.3386], ["H", 0.8333, 0.5, 0.3386], ["H", 0.0, 0.8333, 0.3386], ["H", 1.0, 0.3333, 0.3386], ["Ga", 0.9997, 0.4987, 0.9984], ["Ga", 0.1692, 0.8298, 0.0021], ["Ga", 0.0016, 0.9991, 0.0015], ["Ga", 0.1687, 0.331, 0.9995], ["Ga", 0.3346, 0.664, 0.9987], ["Ga", 0.3379, 0.1676, 1.0], ["Ga", 0.5021, 0.5007, 0.998], ["Ga", 0.6679, 0.8316, 0.0015], ["Ga", 0.4998, 0.9999, 0.0006], ["Ga", 0.669, 0.3346, 0.0002], ["Ga", 0.8341, 0.6678, 0.0013], ["Ga", 0.8385, 0.1676, 0.0009], ["N", 0.1679, 0.6622, 0.0135], ["N", 0.3356, 0.9995, 0.0145], ["N", 0.169, 0.1668, 0.0138], ["N", 0.3341, 0.4983, 0.0129], ["N", 0.4992, 0.8319, 0.0135], ["N", 0.5033, 0.3355, 0.0135], ["N", 0.6659, 0.6656, 0.0142], ["N", 0.835, 0.999, 0.0141], ["N", 0.6694, 0.1666, 0.0128], ["N", 0.8358, 0.4993, 0.0138], ["N", 0.0038, 0.8344, 0.0143], ["N", 0.003, 0.334, 0.0133], ["Ga", 0.1669, 0.6653, 0.0547], ["Ga", 0.3339, 0.0004, 0.0552], ["Ga", 0.1675, 0.1674, 0.0549], ["Ga", 0.3337, 0.4999, 0.0542], ["Ga", 0.4991, 0.8327, 0.0548], ["Ga", 0.5005, 0.3343, 0.0545], ["Ga", 0.6659, 0.6658, 0.055], ["Ga", 0.8336, 0.9998, 0.0552], ["Ga", 0.6669, 0.1669, 0.0547], ["Ga", 0.8341, 0.4998, 0.0548], ["Ga", 0.0005, 0.8336, 0.0553], ["Ga", 0.001, 0.3342, 0.0546], ["N", 0.0, 0.5, 0.0685], ["N", 0.1667, 0.8333, 0.0685], ["N", 0.0, 0.0, 0.0685], ["N", 0.1667, 0.3333, 0.0685], ["N", 0.3333, 0.6667, 0.0685], ["N", 0.3333, 0.1667, 0.0685], ["N", 0.5, 0.5, 0.0685], ["N", 0.6667, 0.8333, 0.0685], ["N", 0.5, 0.0, 0.0685], ["N", 0.6667, 0.3333, 0.0685], ["N", 0.8333, 0.6667, 0.0685], ["N", 0.8333, 0.1667, 0.0685], ["Ga", 0.0, 0.5, 0.1099], ["Ga", 0.1667, 0.8333, 0.1099], ["Ga", 0.0, 0.0, 0.1099], ["Ga", 0.1667, 0.3333, 0.1099], ["Ga", 0.3333, 0.6667, 0.1099], ["Ga", 0.3333, 0.1667, 0.1099], ["Ga", 0.5, 0.5, 0.1099], ["Ga", 0.6667, 0.8333, 0.1099], ["Ga", 0.5, 0.0, 0.1099], ["Ga", 0.6667, 0.3333, 0.1099], ["Ga", 0.8333, 0.6667, 0.1099], ["Ga", 0.8333, 0.1667, 0.1099], ["N", 0.1667, 0.6667, 0.1234], ["N", 0.3333, 1.0, 0.1234], ["N", 0.1667, 0.1667, 0.1234], ["N", 0.3333, 0.5, 0.1234], ["N", 0.5, 0.8333, 0.1234], ["N", 0.5, 0.3333, 0.1234], ["N", 0.6667, 0.6667, 0.1234], ["N", 0.8333, 1.0, 0.1234], ["N", 0.6667, 0.1667, 0.1234], ["N", 0.8333, 0.5, 0.1234], ["N", 0.0, 0.8333, 0.1234], ["N", 1.0, 0.3333, 0.1234], ["Ga", 0.1667, 0.6667, 0.1648], ["Ga", 0.3333, 1.0, 0.1648], ["Ga", 0.1667, 0.1667, 0.1648], ["Ga", 0.3333, 0.5, 0.1648], ["Ga", 0.5, 0.8333, 0.1648], ["Ga", 0.5, 0.3333, 0.1648], ["Ga", 0.6667, 0.6667, 0.1648], ["Ga", 0.8333, 1.0, 0.1648], ["Ga", 0.6667, 0.1667, 0.1648], ["Ga", 0.8333, 0.5, 0.1648], ["Ga", 0.0, 0.8333, 0.1648], ["Ga", 1.0, 0.3333, 0.1648], ["N", 0.0, 0.5, 0.1783], ["N", 0.1667, 0.8333, 0.1783], ["N", 0.0, 0.0, 0.1783], ["N", 0.1667, 0.3333, 0.1783], ["N", 0.3333, 0.6667, 0.1783], ["N", 0.3333, 0.1667, 0.1783], ["N", 0.5, 0.5, 0.1783], ["N", 0.6667, 0.8333, 0.1783], ["N", 0.5, 0.0, 0.1783], ["N", 0.6667, 0.3333, 0.1783], ["N", 0.8333, 0.6667, 0.1783], ["N", 0.8333, 0.1667, 0.1783], ["Ga", 0.0, 0.5, 0.2197], ["Ga", 0.1667, 0.8333, 0.2197], ["Ga", 0.0, 0.0, 0.2197], ["Ga", 0.1667, 0.3333, 0.2197], ["Ga", 0.3333, 0.6667, 0.2197], ["Ga", 0.3333, 0.1667, 0.2197], ["Ga", 0.5, 0.5, 0.2197], ["Ga", 0.6667, 0.8333, 0.2197], ["Ga", 0.5, 0.0, 0.2197], ["Ga", 0.6667, 0.3333, 0.2197], ["Ga", 0.8333, 0.6667, 0.2197], ["Ga", 0.8333, 0.1667, 0.2197], ["N", 0.1667, 0.6667, 0.2333], ["N", 0.3333, 1.0, 0.2333], ["N", 0.1667, 0.1667, 0.2333], ["N", 0.3333, 0.5, 0.2333], ["N", 0.5, 0.8333, 0.2333], ["N", 0.5, 0.3333, 0.2333], ["N", 0.6667, 0.6667, 0.2333], ["N", 0.8333, 1.0, 0.2333], ["N", 0.6667, 0.1667, 0.2333], ["N", 0.8333, 0.5, 0.2333], ["N", 0.0, 0.8333, 0.2333], ["N", 1.0, 0.3333, 0.2333], ["H", 0.3333, 1.0, 0.2549], ["H", 0.1667, 0.1667, 0.2549], ["H", 0.3333, 0.5, 0.2549], ["H", 0.5, 0.8333, 0.2549], ["H", 0.6667, 0.6667, 0.2549], ["H", 0.6667, 0.1667, 0.2549], ["H", 0.8333, 0.5, 0.2549], ["H", 0.0, 0.8333, 0.2549], ["H", 1.0, 0.3333, 0.2549], ["N", 0.5259, 0.8538, 0.9133], ["Sn", 0.5049, 0.8488, 0.8079], ["Sn", 0.3244, 0.517, 0.7698], ["Sn", 0.1287, 0.1512, 0.7813], ["O", 0.0178, 0.0077, 0.9617], ["O", 0.9317, 0.4666, 0.8863], ["O", 0.9259, 0.6588, 0.8547], ["O", 0.1209, 0.0796, 0.9107], ["Sn", 0.372, 0.4413, 0.7095], ["Sn", 0.4224, 0.4089, 0.8765], ["O", 0.089, 0.8589, 0.8003], ["O", 0.4719, 0.6552, 0.7944], ["O", 0.7585, 0.2195, 0.687], ["O", 0.7242, 0.0455, 0.8491], ["O", 0.6944, 0.4837, 0.9136], ["Sn", 0.3248, 0.6104, 0.8641], ["N", 0.9919, 0.4918, 0.9578], ["O", 0.0261, 0.4976, 0.6823], ["Sn", 0.5007, 0.3335, 0.9404], ["O", 0.1622, 0.5415, 0.7692], ["Sn", 0.2796, 0.0764, 0.8836], ["N", 0.4219, 0.2642, 0.9001], ["Sn", 0.4518, 0.2972, 0.7655], ["O", 0.5353, 0.4357, 0.7321], ["O", 0.8411, 0.6776, 0.9635], ["O", 0.288, 0.1675, 0.6332], ["Sn", 0.4504, 0.3028, 0.6602], ["O", 0.7871, 0.7118, 0.8088], ["O", 0.6737, 0.7317, 0.9062], ["O", 0.7804, 0.1073, 0.6323], ["O", 0.5599, 0.5639, 0.6862], ["O", 0.34, 0.6619, 0.6321], ["O", 0.9704, 0.5368, 0.8001], ["Sn", 0.4987, 0.6575, 0.6564], ["O", 0.8237, 0.4057, 0.7536], ["Sn", 0.7797, 0.6517, 0.8871], ["N", 0.3702, 0.9422, 0.7014], ["Sn", 0.1605, 0.5041, 0.6534], ["Sn", 0.564, 0.8305, 0.7258], ["O", 0.1479, 0.323, 0.9596], ["Sn", 0.0101, 0.1512, 0.9342], ["O", 0.2969, 0.1343, 0.7923], ["Sn", 0.8679, 0.39, 0.7106], ["N", 0.6978, 0.0414, 0.7326], ["O", 0.7447, 0.3753, 0.8284], ["O", 0.1893, 0.8361, 0.963], ["Hf", 0.8685, 0.1122, 0.8183], ["N", 0.8092, 0.5265, 0.6949], ["Hf", 0.2929, 0.9805, 0.8179], ["N", 0.2792, 0.3233, 0.7559], ["N", 0.5183, 0.763, 0.8478], ["O", 0.3803, 0.5384, 0.9008], ["Hf", 0.5588, 0.58, 0.823], ["O", 0.4762, 0.8676, 0.7627], ["O", 0.6612, 0.8337, 0.9622], ["Sn", 0.5184, 0.6661, 0.9362], ["Hf", 0.1072, 0.7328, 0.8846], ["Sn", 0.6735, 0.8853, 0.8792], ["N", 0.1572, 0.9168, 0.8558], ["Sn", 0.9708, 0.3713, 0.7728], ["O", 0.492, 0.0356, 0.6334], ["Sn", 0.8481, 0.533, 0.9418], ["O", 0.0596, 0.3277, 0.9097], ["O", 0.5097, 0.173, 0.7491], ["N", 0.7173, 0.7836, 0.7321], ["O", 0.0404, 0.5626, 0.6296], ["N", 0.7291, 0.3661, 0.6316], ["Sn", 0.6635, 0.1826, 0.651], ["Sn", 0.3482, 0.833, 0.9351], ["Sn", 0.1235, 0.1737, 0.658], ["N", 0.2854, 0.2637, 0.6868], ["O", 0.7986, 0.2014, 0.7891], ["Sn", 0.7127, 0.6063, 0.7181], ["O", 0.9548, 0.7069, 0.9108], ["Sn", 0.619, 0.1782, 0.8434], ["O", 0.1563, 0.6253, 0.8521], ["O", 0.5086, 0.9941, 0.9606], ["N", 0.9765, 0.0167, 0.7557], ["Sn", 0.7963, 0.9605, 0.6563], ["O", 0.4066, 0.6132, 0.733], ["N", 0.5667, 0.441, 0.7952], ["O", 0.0066, 0.0422, 0.8189], ["O", 0.6203, 0.5356, 0.8604], ["O", 0.0549, 0.2756, 0.7961], ["N", 0.3473, 0.1623, 0.9607], ["Sn", 0.611, 0.0873, 0.7659], ["O", 0.5985, 0.8416, 0.6807], ["Sn", 0.8716, 0.2588, 0.8881], ["N", 0.2571, 0.9191, 0.9099], ["Sn", 0.7755, 0.5096, 0.788], ["O", 0.6745, 0.3493, 0.9605], ["Sn", 0.8149, 0.8299, 0.7706], ["O", 0.9798, 0.007, 0.6325], ["N", 0.498, 0.4992, 0.9579], ["Sn", 0.9673, 0.8481, 0.8341], ["O", 0.724, 0.923, 0.7974], ["O", 0.8458, 0.1468, 0.9615], ["N", 0.948, 0.0683, 0.6849], ["O", 0.6627, 0.8012, 0.6309], ["O", 0.2934, 0.8024, 0.8065], ["Sn", 0.181, 0.9951, 0.9434], ["Sn", 0.8697, 0.5388, 0.6535], ["O", 0.9782, 0.3044, 0.732], ["Sn", 0.8966, 0.0904, 0.7247], ["N", 0.3515, 0.4585, 0.8415], ["Sn", 0.1538, 0.4929, 0.9377], ["N", 0.8246, 0.065, 0.907], ["O", 0.4152, 0.1246, 0.8494], ["O", 0.8356, 0.6571, 0.757], ["O", 0.8569, 0.686, 0.633], ["N", 0.1221, 0.3264, 0.6341], ["O", 0.2147, 0.655, 0.9068], ["N", 0.3351, 0.6586, 0.9572], ["N", 0.2657, 0.9283, 0.7045], ["O", 0.8286, 0.8366, 0.8637], ["Sn", 0.1489, 0.7376, 0.7717], ["O", 0.6711, 0.207, 0.8837], ["Sn", 0.946, 0.4828, 0.8432], ["Sn", 0.6762, 0.0003, 0.9406], ["O", 0.4803, 0.4861, 0.6336], ["O", 0.3185, 0.5538, 0.6807], ["O", 0.9417, 0.2918, 0.8467], ["N", 0.5239, 0.0499, 0.8082]]}, "definitions": "The barrier for holes is the channel's valence edge less the insulator's, and that for electrons is the insulator's conduction edge less the channel's. By our own rule, the glass's valence edge passes over one filled level for every 20 anions, which in oxides usually puts it 0.2 to 0.7 eV under the highest, and with nitrogen can put it further. Its conduction edge passes over up to as many empty levels that are spread over fewer than ten atoms.", "notes_on_the_results": {"known_limit": "Against 12 measured cases on GaN and SiC, ten of this method's conduction edges were within about 0.8 eV, as often high as low. MgO's was about 3 eV too low, and that of an oxide of Al and Ti 1.5 eV too high. So a change in the barrier for electrons between insulators was no better than predicting none. "}, "run_times": ["r²SCAN and HSE06 on the channel's crystal (4 atoms): 11 s on 16 vCPUs (Intel Xeon).", "melt, quench and vibrations of the glass with PET-MAD, 6 runs (112 atoms): 2,591 to 2,926 s each on 4 vCPUs (AMD EPYC).", "r²SCAN relaxation of the glass in the DFT code, 6 runs (112 atoms): 140 to 654 s each on 16 vCPUs (AMD EPYC, Intel Xeon).", "levels of the glass in the DFT code, once with HSE06 and twice with dielectric-dependent PBE0, 5 runs (112 atoms): 381 to 610 s each on 16 vCPUs (AMD EPYC, Intel Xeon).", "melt and quench of the insulator on the channel with PET-MAD, 10 runs (291 atoms): 1,044 to 2,365 s each on 16 vCPUs (AMD EPYC).", "r²SCAN relaxation of the stack in the DFT code, 10 runs (381 atoms): 440 to 945 s each on 16 vCPUs (AMD EPYC, Intel Xeon)."]}